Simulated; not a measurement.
{"property": "XPS core-level shifts at a defect", "host": "4H-SiC", "formula": "SiC", "space_group": "P6_3mc", "defect": "an interstitial H next to an interstitial O", "symbol": "H_i–O_i(+1)", "charge": 1, "series": ["Core-level shifts of O in 4H-SiC", "Core-level shifts of the host's atoms around an interstitial guest next to an interstitial H in 4H-SiC"], "method": "Every value is calculated by DFT, and not measured, in the plane-wave PAW program VASP 6.6.1. The cell has 160 sites, on a lattice from r²SCAN in our DFT code, with one mean-value k-point, a cutoff of 410 eV and the PAW files C, H, O and Si_GW. The start is the lowest state of this charge in an earlier search of many sites, shapes and spins, in r²SCAN and HSE06. Its relaxation is in the meta-GGA r²SCAN, as a closed shell. That state's bonds, charges and core levels are used to choose at most three atoms, within 5.5 Å of the defect. On that structure, r²SCAN, the screened hybrid HSE06 and the GGA PBEsol give each one's binding energy as the difference of two total energies (ΔSCF), without and with a whole core hole. Its electron leaves the cell, the valence electrons relax, and the atoms and the other core electrons are held. The hole has no spin, and there is no spin–orbit coupling. Such an energy holds a constant of the PAW file, so only its shift is given, from a reference in the same supercell. Our own code aligns each cell with the perfect one by its far atoms' core levels, and takes out the potential of a charged defect's images, as Kumagai and Oba's point charges (Phys. Rev. B 89, 195205) in the crystal's calculated static permittivity. Bader charges are from critic2, with the smooth valence density summed in the whole density's basins, so they can differ from all-electron ones. The warm-ups start from neutral atoms' density, which in a charged cell draws a harmless warning from VASP's mixer (BRMIX).", "definitions": "A positive shift is to a higher binding energy. It's that between two peaks of one sample, with one Fermi level, in the limit of few defects. A defect that moves the Fermi level also moves all the peaks together, which isn't counted. A charged defect's own potential is counted, with no screening by free carriers or by a nearby defect of the other sign. The initial-state part is from the Kohn–Sham core level in the ground state, and the screening part is the rest, which is negative where the electrons screen the hole better than at the reference. The final state is the one that an SCF with a closed shell reached, and there are no satellites, widths or intensities. Few atoms lie beside a dilute defect, so a shift doesn't show that its peak could be seen. A small v is a vacancy.", "lab_check": "This method missed its lab check, whose mark was a mean miss of 25%. On 36 shifts of a host's atom with one or two known bonds changed, r²SCAN's mean miss was 0.63 eV, or 56% of the measured shifts' mean size (59% in HSE06 and 52% in PBEsol). Of the 34 that were measured at 0.3 eV or more, it gave 33 the right sign and 1 almost no shift, but it gave the smaller shift of Si–H in silicon the wrong sign. All are lines of O, C, Si, Ge or As, so no metal's line was checked, and none was measured at a lone defect in a bulk crystal. They are of the same bond at a surface, at an interface or in a film, where its strain, screening and charge differ. Our shift was too large in 13 of the 14 where our defect was charged (mostly O–H), and too small in 15 of the 22 where it was neutral. On 6 shifts between two forms of a guest, mostly in heavily doped or implanted samples, r²SCAN's mean miss was 2.55 eV (89%), with every sign right. Most of that miss is from two shifts in SiO₂ between forms of opposite charge, which it made about 2.5 times too large.", "known_error": "In our tests in r²SCAN, a cell about twice as large moved 35 shifts at 16 charged defects by a mean 0.02 eV (1.5% of their mean size) and at most 0.08, and 12 shifts at 6 neutral ones by a mean 0.04 eV (6%) and at most 0.15, at a deep defect in silicon. A cutoff of 600 eV with harder PAW files for the light elements moved 20 shifts by a mean 0.01 eV (0.7%). Like atoms' core levels in the perfect cells differ by up to 0.04 eV, and mostly by under 0.01, so a shift of under 0.1 eV means little. Searching 61 defects again, with three times the random moves, found a lower state at 7 of their 183 stable charges (4%).", "notes": ["H has no core level.", "In our tests on a few gas molecules, the frozen core of this PAW file for Si made Si 2p shifts about 10% larger than all-electron ΔSCF's in PySCF with bonds to F or Cl, and about 20% with bonds to O."], "lines": [{"line": "O 1s", "atom": "O1", "which": "the defect's own O", "neighbours_in_r²SCAN": "1 C at 1.42 Å and 2 Si at 1.75 Å", "Bader_charge_in_r²SCAN_e": -1.5, "against": "the line of O_C(+2) in the same crystal", "shift_eV": {"r²SCAN": -0.18, "HSE06": -0.15, "PBEsol": -0.07}, "agreement_between_methods": "The three methods don't settle the sign, as at least one is within 0.1 eV of zero. They span 0.11 eV, or 82% of their mean size.", "parts_in_r²SCAN_eV": {"initial_state": -1.08, "screening": 0.9}, "alignment_and_images_included_in_r²SCAN_eV": -0.27, "reference_sites_in_r²SCAN": [{"neighbours": "4 Si at 2.00 to 2.02 Å", "Bader_charge_e": -1.66}], "shift_in_r²SCAN_in_a_cell_of_320_sites_eV": -0.17}, {"line": "C 1s", "atom": "C3", "which": "a C that is bonded to H, and is on or near a site of its own, 1.1 Å from the nearest part of the defect", "neighbours_in_r²SCAN": "1 H at 1.09 Å, 1 O at 1.42 Å and 2 Si at 1.83 to 1.84 Å", "Bader_charge_in_r²SCAN_e": -0.83, "against": "the line of C on the same kind of site in the perfect crystal", "shift_eV": {"r²SCAN": 2.41, "HSE06": 2.39, "PBEsol": 2.24}, "shift_from_the_mean_line_of_all_its_sites_eV": {"r²SCAN": 2.39, "HSE06": 2.36, "PBEsol": 2.21}, "agreement_between_methods": "The three methods agree on the sign. They span 0.17 eV, or 7% of their mean size.", "parts_in_r²SCAN_eV": {"initial_state": 1.94, "screening": 0.47}, "alignment_and_images_included_in_r²SCAN_eV": 0.4, "reference_sites_in_r²SCAN": [{"is_this_atom's": true, "share": 0.5, "neighbours": "4 Si at 1.88 to 1.90 Å", "Bader_charge_e": -2.73, "shift_from_the_mean_eV": -0.03}, {"share": 0.5, "neighbours": "4 Si at 1.89 Å", "Bader_charge_e": -2.73, "shift_from_the_mean_eV": 0.03}], "shift_in_r²SCAN_in_a_cell_of_320_sites_eV": 2.4}, {"line": "Si 2p", "atom": "Si5", "which": "the Si whose bonds the defect changes most, or one of several such, which is on or near a site of its own, 1.7 Å from the nearest part of the defect", "neighbours_in_r²SCAN": "1 O at 1.75 Å and 3 C at 1.82 to 1.86 Å", "Bader_charge_in_r²SCAN_e": 2.82, "against": "the line of Si on the same kind of site in the perfect crystal", "shift_eV": {"r²SCAN": 1.33, "HSE06": 1.35, "PBEsol": 1.23}, "shift_from_the_mean_line_of_all_its_sites_eV": {"r²SCAN": 1.35, "HSE06": 1.37, "PBEsol": 1.25}, "agreement_between_methods": "The three methods agree on the sign. They span 0.12 eV, or 9% of their mean size.", "parts_in_r²SCAN_eV": {"initial_state": 1.19, "screening": 0.14}, "alignment_and_images_included_in_r²SCAN_eV": 0.4, "reference_sites_in_r²SCAN": [{"share": 0.5, "neighbours": "4 C at 1.88 to 1.89 Å", "Bader_charge_e": 2.74, "shift_from_the_mean_eV": -0.02}, {"is_this_atom's": true, "share": 0.5, "neighbours": "4 C at 1.89 to 1.90 Å", "Bader_charge_e": 2.73, "shift_from_the_mean_eV": 0.02}], "shift_in_r²SCAN_in_a_cell_of_320_sites_eV": 1.31}], "structure_in_r²SCAN": {"shape": "One O lies 0.81 Å from a 4-fold site of C, with 1 C at 1.42 Å and 2 Si at 1.75 Å. One H lies between the sites, with 1 C at 1.09 Å. Those two atoms are 1.97 Å apart. Of the host's other atoms, these have drawn apart: Si–C from 1.88 to 2.70 Å. The site of C that holds C and O is of kind 1 of 2, which has 4 Si at 1.88 to 1.90 Å in the perfect crystal.", "largest_force_eV_per_Å": 0.02, "triplet_above_the_closed_shell_at_this_structure_and_k_point_eV": 2.94, "nearest_and_most_shifted_atoms": {"columns": "atom, x, y and z (Å from the defect's middle), Bader charge (e), and initial-state shift (eV; C 1s, O 1s and Si 2p) from its own site in the perfect crystal, or for one of the defect's own atoms from its reference", "rows": ["O1 -0.846 -0.488 0.120 -1.50 -1.08", "H2 0.847 0.488 -0.120 -0.06 –", "C3 0.264 0.152 0.736 -0.83 +1.94", "Si4 -2.043 -1.178 1.187 +2.82 +1.17", "Si5 -0.411 -0.236 -1.554 +2.82 +1.19", "Si6 -0.198 1.817 1.351 +2.75 +0.19", "Si7 1.476 -1.079 1.354 +2.76 +0.19", "C8 1.325 2.599 0.619 -2.72 +0.25", "C9 2.915 -0.152 0.623 -2.72 +0.26", "Si10 2.805 -0.169 -1.284 +2.71 +0.48", "Si11 1.255 2.513 -1.285 +2.71 +0.47", "C12 1.223 -1.055 -1.923 -2.71 +0.64", "C13 -0.303 1.588 -1.923 -2.71 +0.63", "C14 -1.927 -1.112 -2.043 -2.74 +0.23", "C15 -1.868 -2.891 0.579 -2.74 +0.40", "C16 -3.441 -0.174 0.577 -2.74 +0.41", "C17 -1.787 -1.030 3.039 -2.70 +0.86", "C18 -1.796 2.487 0.617 -2.71 +0.61", "C19 1.257 -2.798 0.618 -2.71 +0.61"]}, "references": {"O_C(+2)": "One O lies on a 4-fold site of C, with 4 Si at 2.00 to 2.02 Å. The site of C that holds O is of kind 1 of 2, which has 4 Si at 1.88 to 1.90 Å in the perfect crystal."}, "primitive_cell_Å": ["3.0779 0.0000 0.0000", "-1.5390 2.6655 0.0000", "0.0000 0.0000 10.0772"], "supercell_matrix": [[0, 4, 0], [2, -1, -1], [-5, -2, 0]], "nearest_image_Å": 12.3}, "run_times": ["r²SCAN relaxation in VASP, with core levels and a triplet's single point, 2 runs (160 to 162 atoms): 726 to 855 s each on 16 vCPUs (AMD EPYC, Intel Xeon).", "r²SCAN relaxation of the perfect cell in VASP, with core levels and Bader charges (160 atoms): 369 s on 16 vCPUs (AMD EPYC).", "r²SCAN single point in VASP, and its Bader charges in critic2, 3 runs (160 to 162 atoms): 228 to 310 s each on 16 vCPUs (AMD EPYC).", "r²SCAN single points without a core hole and with each, in VASP, from a semilocal warm-up, 4 runs (160 to 162 atoms): 379 to 752 s each on 16 vCPUs (AMD EPYC).", "HSE06 single point without a core hole, in VASP, from a semilocal warm-up, 3 runs (160 to 162 atoms): 440 to 713 s each on 16 vCPUs (AMD EPYC).", "HSE06 single point with a core hole, in VASP, from a semilocal warm-up, 8 runs (160 to 162 atoms): 368 to 782 s each on 16 vCPUs (AMD EPYC, Intel Xeon).", "PBEsol single points without a core hole and with each, in VASP, from a semilocal warm-up, 4 runs (160 to 162 atoms): 113 to 299 s each on 16 vCPUs (AMD EPYC).", "PBEsol single point without a core hole, in VASP, from a semilocal warm-up (160 atoms): 72 s on 16 vCPUs (AMD EPYC).", "r²SCAN relaxation in VASP, with core levels and a triplet's single point, 2 runs (320 to 322 atoms): 1,292 to 1,596 s each on 32 vCPUs (AMD EPYC, Intel Xeon).", "r²SCAN relaxation of the perfect cell in VASP, with core levels (320 atoms): 300 s on 32 vCPUs (Intel Xeon).", "r²SCAN single points without a core hole and with each, in VASP, from a semilocal warm-up, 4 runs (320 to 322 atoms): 697 to 1,154 s each on 32 vCPUs (AMD EPYC, Intel Xeon)."]}